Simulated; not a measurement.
{"formula": "AgAuZn", "space_group": "P6_3/mmc", "property": "relaxed structure and formation energy", "method": {"name": "r²SCAN", "program": "dft", "known_error": "On alloys and other crystals with few anions or none in our tests, it missed measured formation enthalpies by 0.05 eV per atom and volumes by 1.5% on average. Its competing phases and elements may have used one too. Put on one zero, their energies agreed within 0.13 meV per atom in nine of ten, but about one magnetic run in fifty ended in another state."}, "notes": ["A learned potential took the relaxation's first steps, and DFT finished it. No distortion of lower symmetry was looked for, except any that an order of spins or orbitals brings, so the crystal may be unstable against one.", "The values with spin–orbit coupling rest on a further run, with no atom moved. All the others leave it out.", "The hull is built from a list of measured and predicted phases of these elements, in the same method. Most of those were relaxed by a learned potential and then loosely by DFT, which in a few left the potential's cell as it was.", "In our tests the cohesive energies of 22 transition metals missed by 0.4 eV per atom on average, and a compound carries its elements' errors in proportion.", "The states at the Fermi level are averaged over about 0.1 eV.", "The formation energy is relative to fcc Ag, fcc Au and hcp Zn."], "caution": "Some of these results are doubtful; see the notes after them.", "values": {"formation_energy_eV_per_atom": -0.169, "energy_above_hull_meV_per_atom": 0, "cohesive_energy_eV_per_atom": 2.76, "band_gap_eV": 0.0, "states_at_fermi_level_per_eV_per_atom": 0.27, "unenhanced_sommerfeld_coefficient_mJ_per_K2_per_mol_of_atoms": 0.63, "density_g_per_cm3": 12.53, "volume_Å3_per_atom": 16.36, "magnetic_order": "none", "formation_energy_with_spin_orbit_eV_per_atom": -0.171, "band_gap_with_spin_orbit_eV": 0.0, "states_at_fermi_level_with_spin_orbit_per_eV_per_atom": 0.27, "dimensions_of_bonding": 3, "is_polar": false, "nearest_neighbours_Å": {"Au–Zn": 2.59, "Ag–Ag": 2.81}, "neighbours": {"Ag": "2 Ag at 2.81 Å, 6 Au at 2.95 Å and 6 Zn at 2.95 Å", "Au": "5 Zn (3 at 2.59 and 2 at 2.81 Å) and 6 Ag at 2.95 Å", "Zn": "5 Au (3 at 2.59 and 2 at 2.81 Å) and 6 Ag at 2.95 Å"}, "shortest_distances_of_other_pairs_Å": {"Au–Au": 3.82, "Zn–Zn": 3.82}, "lowest_mixture_of_other_formulas": [{"formula": "Ag2AuZn", "space_group": "I4/mmm", "share_of_atoms": 0.667, "formation_energy_eV_per_atom": -0.116, "structure_is_from": "Alexandria"}, {"formula": "AuZn", "space_group": "P2_13", "share_of_atoms": 0.333, "formation_energy_eV_per_atom": -0.232, "structure_is_by_analogy": true}], "energy_above_that_mixture_meV_per_atom": -14}, "structure": {"cell": {"a": 4.49, "c": 5.62}, "sites": [["Ag", "2a", 0, 0, 0], ["Au", "2c", "1/3", "2/3", 0.25], ["Zn", "2d", "1/3", "2/3", 0.75]], "relaxed_in": "r²SCAN", "before_relaxation": {"source": "a guess, made by putting other elements into another crystal's structure, and relaxing or resizing it with learned potentials", "space_group": "P6_3/mmc", "cell": {"a": 4.502, "c": 5.632}, "sites": [["Ag", "2a", 0, 0, 0], ["Au", "2c", "1/3", "2/3", 0.25], ["Zn", "2d", "1/3", "2/3", 0.75]]}}, "notes_on_the_results": {"notes": ["The AuZn in the mixture lies 10 meV per atom below a measured form, which is in space group Pm-3m (COD 1510322).", "Learned potentials relaxed some other structures of this formula and put them higher, and DFT didn't calculate them, so one may still be lower. The nearest is in space group Cm, and is estimated to lie about 45 meV per atom higher.", "The relaxed crystal is itself among the listed phases, one built by analogy with a form of CeAuZn.", "No lower state came from starting with parallel spins."]}, "run_times": {"relaxation_and_ground_state": ["The learned potential PET-MAD, first guess at the structure, which DFT may not use (6 atoms): 10 s on 4 vCPUs (Intel Xeon).", "r²SCAN single point, 5 runs (6 atoms): from 5 s (448 k-points, light settings) to 10 s (448 k-points, spin-polarised, light settings) on 4 vCPUs (AMD EPYC), summing to 43 s.", "r²SCAN relaxation (6 atoms, 448 k-points, 5 steps): 17 s on 4 vCPUs (AMD EPYC).", "r²SCAN relaxation (6 atoms, 1,089 k-points, 4 steps): 7 s on 16 vCPUs (AMD EPYC).", "r²SCAN single point with band energies (6 atoms, 567 k-points, bands at 201 k-points): 17 s on 4 vCPUs (AMD EPYC).", "r²SCAN single point with density of states (6 atoms, 245 k-points, 1,960-point k-mesh for the density of states): 11 s on 4 vCPUs (AMD EPYC).", "r²SCAN+SOC single point with density of states (6 atoms, 245 k-points, 1,960-point k-mesh for the density of states): 13 s on 16 vCPUs (AMD EPYC).", "Together these used 12 vCPU-minutes."]}}